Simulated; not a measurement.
{"formula": "TiTaFe2", "space_group": "P4/mmm", "property": "magnetocrystalline anisotropy and orbital moments", "method": {"name": "r²SCAN with spin–orbit coupling, in the projected form, by second variation, summed by tetrahedra, without the spins' canting", "program": "dft", "known_error": "On 20 ferromagnetic metals in our tests, given their measured structures and orders, it had the measured easy direction for 16 and the anisotropy constant within a factor of two for 10, but another order can reverse its sign. r²SCAN has no unique form for spins that can tilt. On 60 random magnets with small cells, in the DFT code but with smearing, older PAW data and coarser k-meshes, the spin–orbit part in its multicollinear form, which we trust less, differed from the projected form's by a median of 21%, and had the other sign for 6."}, "notes": ["The anisotropy field is 2K/M, the magnetic hardness is √(K/μ₀M²), and the bound on the energy product is for a coercivity as large as that field.", "With so heavy an element, second variation can be a third off a self-consistent result.", "The anisotropy is for 0 K, and includes the dipolar energy. We haven't tested the orbital moments against measurements.", "The remaining notes are on the crystal's structure and ground state.", "r²SCAN puts the magnetic metals Cr, Fe and Co too low in energy beside many of their compounds, so one that has been made can seem unstable, most of all where that element is among its competing phases.", "r²SCAN can give a metal moments that are too large, or that the real one lacks, and can choose the wrong order."], "structure": {"cell": {"a": 4.276, "c": 3.017}, "sites": [["Ti", "1a", 0, 0, 0], ["Ta", "1c", 0.5, 0.5, 0], ["Fe", "2e", 0, 0.5, 0.5]], "relaxed_in": "r²SCAN", "starting_structure": "a calculated one from the Alexandria database"}, "values": {"anisotropy_constant_MJ_per_m3": 0.99, "anisotropy_energy_meV_per_magnetic_atom": 0.17, "easy_axis": "c", "direction_is_clear_of_the_k_point_error": true, "anisotropy_field_T": 10, "magnetic_hardness_parameter": 4.65, "bound_on_the_energy_product_kJ_per_m3": 12, "spin_magnetisation_T": 0.24, "orbital_moments_μB": {"spins along c": {"Ti": -0.034, "Ta": -0.006, "Fe": 0.035}, "spins along a": {"Ti": -0.023, "Ta": -0.014, "Fe": 0.033}}}, "ground_state": {"method": "r²SCAN", "program": "dft", "energy_above_hull_meV_per_atom": 31, "magnetic_order": "ferrimagnetic"}, "notes_on_the_results": {"notes": ["Spin–orbit coupling is added to the collinear state by second variation. In r²SCAN the spin moments within atomic spheres are Ti −0.69, Ta −0.39, Fe 1.48 μB. The magnetic atoms are taken to be those of Fe.", "The easy axis is c. Spins at right angles to it, along a, cost 0.171 meV per magnetic atom more, so K = 0.99 MJ/m³, to within about 0.24 from the k-points and how they are summed.", "In meV per magnetic atom, the energy along a less that along c is made of +0.178 from spin–orbit coupling in second variation with smearing, −0.007 from removing the smearing and +0.000 from the dipolar fields between the atoms (without a sample's shape). Half the change in each element's spin–orbit energy is Ti −0.027, Ta +0.134, Fe −0.001. That splits what two elements cause together equally between them, and would add up to the first part if second order were exact. Here the shares add up to +0.106, which is far from it, so they are at best a rough guide to which element causes the anisotropy.", "Orbital moments are means over a site's atoms, projected on orthogonalised (Löwdin) atomic orbitals, in second variation, and positive where parallel to the atom's spin.", "The dipolar part is summed over the spin density of the run without spin–orbit coupling. It leaves out each atom's field on itself, taking an atom to be all the points that lie nearest to it.", "In its projected form, r²SCAN sees the spin density only along the direction that is being tested, so a tilt of the spins away from that direction has no exchange field. Symmetry lets the spins cant when they lie along some of these directions. The projected form leaves out the energy of that canting, which can exceed the whole anisotropy, and reverse its sign.", "The finest k-mesh has 18,522 points. The directions' energies are summed on it by tetrahedra, which have no smearing but converge more slowly with the k-mesh. The density, the spin and orbital moments and the elements' shares have a Gaussian smearing of 0.1 eV. The PAW data and the cutoff, of 561 eV, are the defaults of the DFT code."]}, "run_times": {"this_property": ["r²SCAN single point (4 atoms, 686 k-points, spin-polarised): 10 s on 4 vCPUs (Intel Xeon).", "NumPy and SciPy, dipolar sum over the spin density: 1 s on 4 vCPUs (Intel Xeon).", "r²SCAN single point with force-theorem magnetic anisotropy, continued from the converged state, 2 runs (4 atoms, 686 k-points, spin-polarised): 72 s (5,488-point k-mesh for the non-self-consistent bands) and 2.9 min (18,522-point k-mesh for the non-self-consistent bands) on 4 vCPUs (Intel Xeon).", "Together these used 17 vCPU-minutes."]}}